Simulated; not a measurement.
{"formula": "C17H11MnN5S2", "space_group": "C2/c", "property": "Bader charges", "method": {"name": "r²SCAN+rVV10, with Bader's analysis of the density", "program": "our DFT code", "known_error": "In our tests on over 100 crystals, our DFT code's and VASP's mean charges of an element differed by 0.01 e in the median, and by about 0.3 e at most, in perchlorates, where our DFT code's match a calculation with all the electrons."}, "notes": ["Sites are numbered by element in the order of the structure's list, and are given only where an element's atoms differ by 0.05 e or more.", "A Bader charge is not an oxidation state: in a salt it's usually smaller, and in an alloy it also counts how the atoms share the space.", "Our own script averages the atoms' charges, and gives any maximum of the density on a bond between two like atoms of a non-metal or metalloid to those atoms.", "The remaining notes are on the crystal's structure and ground state.", "Without a U, the gap in r²SCAN+rVV10 of a compound with moments on an open d shell can be several times too narrow.", "r²SCAN+rVV10 can choose the wrong magnetic order, or give one to a crystal that really has none."], "caution": "The crystal's structure or ground state is in some doubt; see the notes after the results.", "values": {"mean_charges_e": {"Mn": 1.52, "C": 0.24, "N": -1.42, "H": 0.1, "S": 0.22}, "charges_of_unlike_sites_e": {"C1": -0.01, "C2": 0.55, "C3": -0.01, "C4": 0.54, "C5": 0.54, "C6": 0.48, "C7": -0.02, "C8": -0.02, "C9": -0.03, "N1": -1.37, "N2": -1.36, "N3": -1.5}, "mean_basin_volumes_Å3": {"Mn": 11.9, "C": 10.7, "N": 16.2, "H": 6.4, "S": 33.1}}, "structure": {"cell": {"a": 13.15, "b": 9.478, "c": 14.428, "beta": 111.81}, "sites": [["Mn", "4e", 0, 0.1543, 0.25], ["C", "4e", 0, 0.6357, 0.25], ["C", "8f", 0.0462, 0.1442, 0.8363], ["C", "8f", 0.0469, 0.2911, 0.8392], ["C", "8f", 0.0934, 0.0535, 0.9252], ["C", "8f", 0.1213, 0.1758, 0.4836], ["C", "8f", 0.132, 0.3728, 0.1738], ["C", "8f", 0.1454, 0.1064, 0.0212], ["C", "8f", 0.1739, 0.1314, 0.5815], ["C", "8f", 0.1865, 0.0126, 0.1002], ["N", "4e", 0, 0.9257, 0.25], ["N", "8f", 0.0825, 0.0861, 0.4073], ["N", "8f", 0.1028, 0.2874, 0.2182], ["H", "4e", 0, 0.5214, 0.25], ["H", "8f", 0.0823, 0.3478, 0.9091], ["H", "8f", 0.1086, 0.2871, 0.4652], ["H", "8f", 0.1541, 0.219, 0.0343], ["H", "8f", 0.2042, 0.2082, 0.641], ["H", "8f", 0.2269, 0.0517, 0.1758], ["S", "8f", 0.174, 0.4883, 0.1144]], "relaxed_in": "r²SCAN+rVV10", "starting_structure": "a measured one from the Crystallography Open Database"}, "ground_state": {"method": "r²SCAN+rVV10", "program": "our DFT code", "energy_above_hull_meV_per_atom": 212, "magnetic_order": "ferromagnetic", "kind_of_order_is_decided_in_this_method": false}, "notes_on_the_results": {"notes": ["The remaining notes are on the crystal's structure and ground state.", "Its volume ends 7% smaller than in the measured structure from which it began. The calculation leaves out thermal and zero-point expansion.", "The magnetic order is undecided, since the lowest states are too close to rank with confidence. The spins lie 7.8 Å or more apart and hardly couple, so they would be paramagnetic at all but the lowest temperatures.", "The gap depends on the order: in r²SCAN+rVV10 and on the same k-points, another state, with opposed spins and no net moment, has a gap that is 0.14 eV wider."]}, "run_times": {"this_property": ["Our DFT code, r²SCAN+rVV10 single point with Bader charges (72 atoms, 48 k-points, spin-polarised): 82 s on 16 vCPUs (AMD EPYC)."]}}